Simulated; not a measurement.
{"formula": "La2Ru", "space_group": "Pnma", "property": "electric field gradients and quadrupole couplings", "method": {"name": "r²SCAN", "program": "dft", "known_error": "In our tests on 74 crystals, 83 quadrupole couplings of various elements lay typically 10% from the measured ones, and within 25% four times in five, though small ones can be far off."}, "notes": ["The gradients are for atoms at rest. Vzz is the tensor's principal value of largest size. A coupling is the size of eQVzz/h, for the isotope's tabulated quadrupole moment Q (Stone, IAEA, INDC(NDS)-0833, 2021). A site's number counts its element's sites in the structure's order."], "caution": "Some of these results are doubtful; see the notes after them.", "structure": {"cell": {"a": 7.353, "b": 5.387, "c": 8.454}, "sites": [["La", "4c", 0.033, 0.25, 0.1563], ["La", "4c", 0.1243, 0.25, 0.6068], ["Ru", "4c", 0.2455, 0.25, 0.9333]], "relaxed_in": "r²SCAN", "starting_structure": "a calculated one from the Open Quantum Materials Database"}, "values": {"sites": {"La1": {"Vzz_1e21_V_per_m2": 17.7, "asymmetry": 0.28, "Vzz_axis": "towards a neighbouring Ru", "isotope": "139La", "quadrupole_coupling_size_MHz": 88.0, "highest_NQR_line_MHz": 18.7}, "La2": {"Vzz_1e21_V_per_m2": 5.07, "asymmetry": 0.0, "Vzz_axis": "at 25° to its shortest bond (to Ru)", "isotope": "139La", "quadrupole_coupling_size_MHz": 25.3, "highest_NQR_line_MHz": 5.41}, "Ru": {"Vzz_1e21_V_per_m2": -18.8, "asymmetry": 0.58, "isotope": "101Ru", "quadrupole_coupling_size_MHz": 209, "highest_NQR_line_MHz": 59.3}}}, "ground_state": {"method": "r²SCAN", "program": "dft", "energy_above_hull_meV_per_atom": 0, "magnetic_order": "none"}, "notes_on_the_results": {"notes": ["At Ru, a coarser mesh of k-points may change the gradient by up to a quarter, or by 0.04 × 10²¹ V/m² where it is small."]}, "run_times": {"this_property": ["r²SCAN single point with electric field gradients, 2 runs (12 atoms): 13 s (280 k-points) and 21 s (588 k-points) on 16 vCPUs (AMD EPYC)."]}}